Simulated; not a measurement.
{"fragment": "MoOCl4", "formula": "MoOCl4", "covered_by": "Si*, 6 in the cell, or 5.4 a nm²", "face": "Mo(321)", "about": "Part of a network of reactions for the thermal atomic layer deposition of Mo on itself. The slab was cut from the crystal at rev-vdW-DF2's lattice (a = 3.149 Å), and is 8.2 Å thick, with its lowest 45% of atoms held. It has narrow (110) terraces, between close-packed steps. In rev-vdW-DF2's tests of this slab with Cl, CO and an adatom, a finer k-mesh than the energies' moved an energy of adsorption by up to 0.02 eV (0.9%), a wider cell (where the site was the same) by 0.010 eV (0.5%), and more held layers by 0.007 eV (0.4%), where the percentages are of those energies' mean size.", "method": "Plane-wave PAW DFT in our DFT code. rev-vdW-DF2 made the structures and vibrations, from starts that learned potentials proposed, and r²SCAN+rVV10, optB88-vdW and RPBE are single points on those structures. optB88-vdW is close kin to rev-vdW-DF2, so their agreement shows little. RPBE has no dispersion, so it binds large fragments too weakly, to the slab and to each other. A star marks what is adsorbed. Energies are electronic, with no zero-point energy unless they say so. PET-MAD ran with D3 dispersion. The slab is Mo66, with its lowest 30 atoms held, in a cell of 1.11 nm² by 27.5 Å, with a dipole correction. Its k-mesh is 2×2 shifted for structures and 3×3 for energies, which are extrapolated from a Gaussian smearing of 0.2 eV. Each energy had a search for lower electronic states. rev-vdW-DF2's also tested for a magnet, and the other methods have spin only where it found one. In a bond or a structure the slab's atoms are marked (s) and the layer's (l), and z is from the slab's highest atom under the layer alone. Atoms count as bonded within 1.22 times the sum of their covalent radii plus 0.1 Å, and hollows of different stacking aren't told apart. Wavenumbers are with the slab held still, so by the reduced mass the stretch of a bond to one of its atoms is too low, by up to about half where that atom is much the lighter. The layer is held still too, so the stretch of a heavy atom's bond to one of its light atoms can be several times too low. The layer serves as the surface. Its atoms stay near their places in the lowest arrangement found in which all touch the slab, and none of the slab's moves by over about 1.8 Å. Each energy is taken against that layer alone. Whatever the equation names is added to the whole layer. Whether such a layer would form, or last at a process's temperature, isn't tested here.", "the_layer_alone_in_rev-vdW-DF2": {"copies_by_their_bonds": {"Si to 6 Mo": 6}, "contacts_of_bonding_length_between_copies": {"Si–Si": 6}}, "known_errors": ["Against 9 binding energies of H, O and small molecules on Ru, Rh and Ir, derived from measurements, the mean absolute error was 0.33 eV (29% of the mean size) in rev-vdW-DF2, 0.49 (43%) in r²SCAN+rVV10, 0.33 (29%) in optB88-vdW and 0.29 (25%) in RPBE. In rev-vdW-DF2, all of them were too strong. RPBE's error is mostly that of NH₃ and two alkanes, which it binds too weakly or not at all. In rev-vdW-DF2, 7 differences between them of over 0.2 eV (0.61 on average) were 25% off, and 100% had the right sign. So rev-vdW-DF2 missed our pass mark (0.2 eV and 25%, with differences under 50% off and 85% right in sign). Trends between faces are barely tested. No measured case had a halogen, a precursor or a large ligand, or was on Mo or a compound.", "In all 26 whole reactions that were checked against tabulated enthalpies (of metal halides, carbonyls and RuO₄), all four methods put the way from the gaseous precursor to the film too far uphill, by a mean 1.6 to 1.9 eV a molecule (47% to 57% of the mean size). Their spread doesn't show this error, and how it's shared among the steps is unknown.", "That check is of clean faces. Among spectators only two values were checked, water's binding among O on Ru and CO's barrier to burning among O on Rh (with 0.44 of a layer, against the measured 0.5), and the mean absolute error was 0.18 eV (20% of the mean size) in rev-vdW-DF2, 0.33 (37%) in r²SCAN+rVV10, 0.18 (21%) in optB88-vdW and 0.27 (30%) in RPBE. These are too few for a pass.", "A lower arrangement may exist. A fragment that is no step's reactant has seldom had such a start.", "Of 161 random states and tops on covered faces, a search twice as long from another seed found one lower by over 0.1 eV for 29 (18%), by 1.12 eV at most, and only a higher one for 25. It found one for 1 of the 2 that had none.", "In 14 random cases with no spin in the narrower cells, VASP's r²SCAN+rVV10 gave the saddles' heights over their two ends within 0.008 eV of this program's on average (1.0% of their mean size), and 0.04 eV at worst."], "search": "The learned potential PET-MAD relaxed 112 starts, and then 96 changes to the lowest. The starts brought the free molecule down onto the layer, and as that could bond its centre to the surface, 72 more were docked. Another learned potential relaxed the lowest again, with more starts. DFT relaxed 5 of the proposed structures.", "reaction": "MoOCl4(g) → MoOCl4*", "its_energy_eV": {"covered": {"rev-vdW-DF2": -4.44, "r²SCAN+rVV10": -4.79, "optB88-vdW": -4.37, "RPBE": -2.19, "range": "2.60 eV, 66% of their mean size (0.42 eV without RPBE)", "signs": "agree"}, "clean": {"rev-vdW-DF2": -6.87, "r²SCAN+rVV10": -7.59, "optB88-vdW": -6.79, "RPBE": -4.65}}, "rise_from_the_clean_face_eV": {"rev-vdW-DF2": 2.43, "r²SCAN+rVV10": 2.8, "optB88-vdW": 2.42, "RPBE": 2.46, "range": "0.38 eV, 15% of their mean size (0.38 eV without RPBE)", "signs": "agree"}, "in_rev-vdW-DF2": {"bonded": "Mo to 3 Mo and 1 Si; Cl to 1 Mo; Cl to 2 Mo; Cl to 1 Si; O to 3 Mo", "bonded_on_the_clean_face": "Mo to 4 Mo; Cl to 2 Mo (×3); O to 3 Mo", "bonds_to_the_slab_Å": {"Mo1–Si(l)": [2.49], "Mo1–Mo(s)": [2.8, 2.8, 2.91], "Cl3–Mo(s)": [2.56], "Cl4–Mo(s)": [2.46, 2.54], "Cl5–Si(l)": [2.28], "O6–Mo(s)": [2.04, 2.07, 2.1]}, "own_bonds_Å": {"Mo1–Cl2": 2.36, "Mo1–Cl3": 2.58, "Mo1–Cl4": 2.53, "Mo1–Cl5": 2.6, "Mo1–O6": 2.05}, "bader_charge_e": -2.17, "bader_charges_e": {"Mo1": 1.14, "Cl2": -0.52, "Cl3": -0.54, "Cl4": -0.54, "Cl5": -0.61, "O6": -1.1}, "work_function_eV": {"the_layer_alone": 4.76, "with_it": 5.56}, "structure_Å": "Mo1 0.00 0.00 1.87; Cl2 -1.39 -0.17 3.77; Cl3 1.65 1.72 2.87; Cl4 -1.29 2.17 1.82; Cl5 0.85 -2.29 2.76; O6 1.81 -0.23 0.95; Mo(s) 0.70 -0.91 -0.69; Mo(s) -1.27 0.98 -0.43; Mo(s) 1.78 1.71 0.31; Si(l) -1.65 -1.52 0.79; Mo(s) -0.31 3.56 0.03; Si(l) 0.63 -3.43 0.79; Mo(s) 3.66 -0.32 0.01"}, "doubts": ["Some of these results are doubtful; see the notes after them."], "notes_on_the_results": {"doubts": ["On PET-MAD 60 of 112 starts of MoOCl4* broke up, so it may split as it lands. Its state is only the lowest that stayed whole.", "On PET-MAD 50 of 64 starts of MoOCl4* on the clean face broke up, so it may split as it lands. Its state is only the lowest that stayed whole."]}, "run_times": ["a search for a fragment's layers with the learned potential PET-MAD (92 atoms): 1,812 s on 16 vCPUs (AMD EPYC).", "anneals by molecular dynamics, and relaxations with a learned potential, and not DFT (72 atoms): 118 s on one shared H100.", "relaxations with a learned potential, and not DFT, 2 runs (72 to 78 atoms): 1 to 45 s each on one shared H100.", "rev-vdW-DF2 relaxation of a slab in our DFT code, 8 runs (72 to 78 atoms): 70 to 433 s each on 16 vCPUs (AMD EPYC, Intel Xeon).", "rev-vdW-DF2 single point on a slab in our DFT code, with a search for lower electronic states, 4 runs (72 to 78 atoms): 68 to 724 s each on 16 vCPUs (AMD EPYC, Intel Xeon).", "a search for a fragment's poses with the learned potential PET-MAD (78 atoms): 1,135 s on 16 vCPUs (Intel Xeon).", "r²SCAN+rVV10 single point on a slab in our DFT code, with a search for lower electronic states, 2 runs (72 to 78 atoms): 173 to 354 s each on 16 vCPUs (AMD EPYC, Intel Xeon).", "optB88-vdW single point on a slab in our DFT code, with a search for lower electronic states, 2 runs (72 to 78 atoms): 57 s each on 16 vCPUs (AMD EPYC).", "RPBE single point on a slab in our DFT code, with a search for lower electronic states, 2 runs (72 to 78 atoms): 47 to 52 s each on 16 vCPUs (AMD EPYC).", "rev-vdW-DF2 force constants of an adsorbate by finite differences in our DFT code (78 atoms): 961 s on 16 vCPUs (Intel Xeon)."]}